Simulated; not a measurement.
{"series": "Responses to fields and strains: Al0.75Sc0.25N with 9 X on cation sites and 3 cation vacancies, in a cell of 48 formula units, stress-free", "what_changes": "the element X", "about": "These values are gathered from the members' own records, and the series may have further members that aren't given here. A pair of members is compared in the methods that have both. The methods disagree on it if two put it in opposite orders, each by more than any stated margin, and it's otherwise too close to tell if one is within that margin. Signs are counted likewise. A percentage is null where the mean size is within the margin. Agreement between methods doesn't show that they're right.", "quantities": [{"quantity": "the wurtzite phase's static permittivity along c", "methods_and_checks": ["DFT, for one domain at 0 K, from structures that the learned potential PET-MAD proposed. Each functional has its own relaxations. Against measurements, the static permittivity of stress-free cells in r²SCAN+rVV10 had errors of −35 to +15% (9 values) in AlN and its alloys."], "members": [{"member": "Hf", "r²SCAN+rVV10": 30.51, "r²SCAN": 29.75, "HSE06": 29.99}, {"member": "Zr", "r²SCAN+rVV10": 26.96, "r²SCAN": 27.17, "PBEsol": 31.75, "LDA": 31.69, "HSE06": 27.66}, {"member": "Ti", "r²SCAN+rVV10": 21.51, "r²SCAN": 21.39, "HSE06": 21.18}, {"member": "Si", "r²SCAN+rVV10": 16.29, "r²SCAN": 16.55, "PBEsol": 17.03, "LDA": 16.63, "HSE06": 16.06}, {"member": "Ge", "note": "Its own record lists a doubt. The wurtzite phase's ions don't respond linearly to fields of ±1 MV/cm in r²SCAN+rVV10, so its linear values may hold only for much smaller ones.", "r²SCAN+rVV10": 18.62, "r²SCAN": 21.32, "PBEsol": 17.93, "LDA": 17.07}], "agreement": {"margin": 0.05, "all methods": {"on_each_member's_sign": {"agree": 5, "disagree": 0}, "on_each_pair's_order": {"agree": 10, "disagree": 0}}, "r²SCAN against r²SCAN+rVV10": {"on_each_member's_sign": {"agree": 5, "disagree": 0}, "on_each_pair's_order": {"agree": 10, "disagree": 0}, "mean_difference": 0.458, "mean_absolute_difference_as_percent_of_the_mean_size": 3.6, "mean_absolute_difference_in_changes_between_members_as_percent_of_their_mean_size": 19.8}, "HSE06 against r²SCAN+rVV10": {"on_each_member's_sign": {"agree": 4, "disagree": 0}, "on_each_pair's_order": {"agree": 6, "disagree": 0}, "mean_difference": -0.095, "mean_absolute_difference_as_percent_of_the_mean_size": 1.9, "mean_absolute_difference_in_changes_between_members_as_percent_of_their_mean_size": 7.8}, "PBEsol against r²SCAN+rVV10": {"on_each_member's_sign": {"agree": 3, "disagree": 0}, "on_each_pair's_order": {"agree": 3, "disagree": 0}, "mean_difference": 1.61, "mean_absolute_difference_as_percent_of_the_mean_size": 10.1, "mean_absolute_difference_in_changes_between_members_as_percent_of_their_mean_size": 51.4}, "LDA against r²SCAN+rVV10": {"on_each_member's_sign": {"agree": 3, "disagree": 0}, "on_each_pair's_order": {"agree": 3, "disagree": 0}, "mean_difference": 1.17, "mean_absolute_difference_as_percent_of_the_mean_size": 10.7, "mean_absolute_difference_in_changes_between_members_as_percent_of_their_mean_size": 58.9}}}, {"quantity": "the wurtzite phase's e33, in C/m²", "methods_and_checks": ["DFT, for one domain at 0 K, from structures that the learned potential PET-MAD proposed. Each functional has its own relaxations. Against measurements, the constants e of stress-free cells in r²SCAN+rVV10 had errors of −13 to +24% (14 values) in AlN and its alloys."], "members": [{"member": "Hf", "r²SCAN+rVV10": 4.3, "r²SCAN": 3.99, "HSE06": 4.31}, {"member": "Zr", "r²SCAN+rVV10": 3.55, "r²SCAN": 3.82, "PBEsol": 3.82, "LDA": 3.99, "HSE06": 3.63}, {"member": "Ti", "r²SCAN+rVV10": 3.55, "r²SCAN": 3.34, "HSE06": 3.56}, {"member": "Si", "r²SCAN+rVV10": 2.73, "r²SCAN": 2.67, "PBEsol": 2.95, "LDA": 3.06, "HSE06": 2.74}, {"member": "Ge", "note": "Its own record lists a doubt. The wurtzite phase's ions don't respond linearly to fields of ±1 MV/cm in r²SCAN+rVV10, so its linear values may hold only for much smaller ones.", "r²SCAN+rVV10": 2.1, "r²SCAN": 2.12, "PBEsol": 2.3, "LDA": 2.35}], "agreement": {"margin": 0.015, "all methods": {"on_each_member's_sign": {"agree": 5, "disagree": 0}, "on_each_pair's_order": {"agree": 9, "disagree": 0, "too_close_to_tell": 1}}, "r²SCAN against r²SCAN+rVV10": {"on_each_member's_sign": {"agree": 5, "disagree": 0}, "on_each_pair's_order": {"agree": 9, "disagree": 0, "too_close_to_tell": 1}, "mean_difference": -0.058, "mean_absolute_difference_as_percent_of_the_mean_size": 5.4, "mean_absolute_difference_in_changes_between_members_as_percent_of_their_mean_size": 26.6}, "HSE06 against r²SCAN+rVV10": {"on_each_member's_sign": {"agree": 4, "disagree": 0}, "on_each_pair's_order": {"agree": 5, "disagree": 0, "too_close_to_tell": 1}, "mean_difference": 0.0275, "mean_absolute_difference_as_percent_of_the_mean_size": 0.8, "mean_absolute_difference_in_changes_between_members_as_percent_of_their_mean_size": 4.5}, "PBEsol against r²SCAN+rVV10": {"on_each_member's_sign": {"agree": 3, "disagree": 0}, "on_each_pair's_order": {"agree": 3, "disagree": 0}, "mean_difference": 0.23, "mean_absolute_difference_as_percent_of_the_mean_size": 8.2, "mean_absolute_difference_in_changes_between_members_as_percent_of_their_mean_size": 4.8}, "LDA against r²SCAN+rVV10": {"on_each_member's_sign": {"agree": 3, "disagree": 0}, "on_each_pair's_order": {"agree": 3, "disagree": 0}, "mean_difference": 0.34, "mean_absolute_difference_as_percent_of_the_mean_size": 12.2, "mean_absolute_difference_in_changes_between_members_as_percent_of_their_mean_size": 13.1}}}, {"quantity": "the wurtzite phase's d33 with its plane clamped, in pm/V", "methods_and_checks": ["DFT, for one domain at 0 K, from structures that the learned potential PET-MAD proposed. Each functional has its own relaxations. Against measurements, the constants d of stress-free cells in r²SCAN+rVV10 had errors of −22 to +28% (9 values) in AlN and its alloys."], "members": [{"member": "Hf", "r²SCAN+rVV10": 27.21, "r²SCAN": 24.3, "HSE06": 27.58}, {"member": "Zr", "r²SCAN+rVV10": 20.72, "r²SCAN": 25.2, "PBEsol": 24.77, "LDA": 24.93, "HSE06": 21.43}, {"member": "Ti", "r²SCAN+rVV10": 25.85, "r²SCAN": 24.57, "HSE06": 27.11}, {"member": "Si", "r²SCAN+rVV10": 13.1, "r²SCAN": 12.91, "PBEsol": 16.11, "LDA": 16.08, "HSE06": 13.47}, {"member": "Ge", "note": "Its own record lists a doubt. The wurtzite phase's ions don't respond linearly to fields of ±1 MV/cm in r²SCAN+rVV10, so its linear values may hold only for much smaller ones.", "r²SCAN+rVV10": 9.23, "r²SCAN": 9.43, "PBEsol": 11.3, "LDA": 11.02}], "agreement": {"margin": 0.05, "all methods": {"on_each_member's_sign": {"agree": 5, "disagree": 0}, "on_each_pair's_order": {"agree": 7, "disagree": 3}}, "r²SCAN against r²SCAN+rVV10": {"on_each_member's_sign": {"agree": 5, "disagree": 0}, "on_each_pair's_order": {"agree": 7, "disagree": 3}, "mean_difference": 0.06, "mean_absolute_difference_as_percent_of_the_mean_size": 9.4, "mean_absolute_difference_in_changes_between_members_as_percent_of_their_mean_size": 33.4}, "HSE06 against r²SCAN+rVV10": {"on_each_member's_sign": {"agree": 4, "disagree": 0}, "on_each_pair's_order": {"agree": 6, "disagree": 0}, "mean_difference": 0.677, "mean_absolute_difference_as_percent_of_the_mean_size": 3.1, "mean_absolute_difference_in_changes_between_members_as_percent_of_their_mean_size": 6.3}, "PBEsol against r²SCAN+rVV10": {"on_each_member's_sign": {"agree": 3, "disagree": 0}, "on_each_pair's_order": {"agree": 3, "disagree": 0}, "mean_difference": 3.04, "mean_absolute_difference_as_percent_of_the_mean_size": 21.2, "mean_absolute_difference_in_changes_between_members_as_percent_of_their_mean_size": 17.2}, "LDA against r²SCAN+rVV10": {"on_each_member's_sign": {"agree": 3, "disagree": 0}, "on_each_pair's_order": {"agree": 3, "disagree": 0}, "mean_difference": 2.99, "mean_absolute_difference_as_percent_of_the_mean_size": 20.9, "mean_absolute_difference_in_changes_between_members_as_percent_of_their_mean_size": 21.1}}}, {"quantity": "the wurtzite phase's thickness coupling kt², in %", "methods_and_checks": ["DFT, for one domain at 0 K, from structures that the learned potential PET-MAD proposed. Each functional has its own relaxations. Against measurements, the coupling of stress-free cells in r²SCAN+rVV10 had errors of −4 to +94% (7 values) in AlN and its alloys."], "members": [{"member": "Hf", "r²SCAN+rVV10": 30.2, "r²SCAN": 26.9, "HSE06": 30.9}, {"member": "Zr", "r²SCAN+rVV10": 23.5, "r²SCAN": 28.6, "PBEsol": 25.2, "LDA": 26.2, "HSE06": 24.1}, {"member": "Ti", "r²SCAN+rVV10": 32.5, "r²SCAN": 30.3, "HSE06": 34.0}, {"member": "Si", "r²SCAN+rVV10": 19.9, "r²SCAN": 19.0, "PBEsol": 24.0, "LDA": 25.0, "HSE06": 20.6}, {"member": "Ge", "note": "Its own record lists a doubt. The wurtzite phase's ions don't respond linearly to fields of ±1 MV/cm in r²SCAN+rVV10, so its linear values may hold only for much smaller ones.", "r²SCAN+rVV10": 10.5, "r²SCAN": 9.6, "PBEsol": 14.1, "LDA": 14.6}], "agreement": {"margin": 0.15, "all methods": {"on_each_member's_sign": {"agree": 5, "disagree": 0}, "on_each_pair's_order": {"agree": 9, "disagree": 1}}, "r²SCAN against r²SCAN+rVV10": {"on_each_member's_sign": {"agree": 5, "disagree": 0}, "on_each_pair's_order": {"agree": 9, "disagree": 1}, "mean_difference": -0.44, "mean_absolute_difference_as_percent_of_the_mean_size": 10.6, "mean_absolute_difference_in_changes_between_members_as_percent_of_their_mean_size": 33.3}, "HSE06 against r²SCAN+rVV10": {"on_each_member's_sign": {"agree": 4, "disagree": 0}, "on_each_pair's_order": {"agree": 6, "disagree": 0}, "mean_difference": 0.875, "mean_absolute_difference_as_percent_of_the_mean_size": 3.3, "mean_absolute_difference_in_changes_between_members_as_percent_of_their_mean_size": 6.1}, "PBEsol against r²SCAN+rVV10": {"on_each_member's_sign": {"agree": 3, "disagree": 0}, "on_each_pair's_order": {"agree": 3, "disagree": 0}, "mean_difference": 3.13, "mean_absolute_difference_as_percent_of_the_mean_size": 17.4, "mean_absolute_difference_in_changes_between_members_as_percent_of_their_mean_size": 18.5}, "LDA against r²SCAN+rVV10": {"on_each_member's_sign": {"agree": 3, "disagree": 0}, "on_each_pair's_order": {"agree": 3, "disagree": 0}, "mean_difference": 3.97, "mean_absolute_difference_as_percent_of_the_mean_size": 22.1, "mean_absolute_difference_in_changes_between_members_as_percent_of_their_mean_size": 18.5}}}, {"quantity": "the wurtzite phase's C33, in GPa", "methods_and_checks": ["DFT, for one domain at 0 K, from structures that the learned potential PET-MAD proposed. Each functional has its own relaxations. Against measurements, the stiffness of stress-free cells in r²SCAN+rVV10 had errors of −16 to +14% (19 values) in AlN and its alloys."], "members": [{"member": "Hf", "r²SCAN+rVV10": 158.0, "r²SCAN": 164.0, "HSE06": 156.0}, {"member": "Zr", "r²SCAN+rVV10": 171.0, "r²SCAN": 152.0, "PBEsol": 154.0, "LDA": 160.0, "HSE06": 169.0}, {"member": "Ti", "r²SCAN+rVV10": 137.0, "r²SCAN": 136.0, "HSE06": 131.0}, {"member": "Si", "r²SCAN+rVV10": 209.0, "r²SCAN": 206.0, "PBEsol": 183.0, "LDA": 190.0, "HSE06": 203.0}, {"member": "Ge", "note": "Its own record lists a doubt. The wurtzite phase's ions don't respond linearly to fields of ±1 MV/cm in r²SCAN+rVV10, so its linear values may hold only for much smaller ones.", "r²SCAN+rVV10": 228.0, "r²SCAN": 225.0, "PBEsol": 203.0, "LDA": 213.0}], "agreement": {"margin": 1.5, "all methods": {"on_each_member's_sign": {"agree": 5, "disagree": 0}, "on_each_pair's_order": {"agree": 9, "disagree": 1}}, "r²SCAN against r²SCAN+rVV10": {"on_each_member's_sign": {"agree": 5, "disagree": 0}, "on_each_pair's_order": {"agree": 9, "disagree": 1}, "mean_difference": -4.0, "mean_absolute_difference_as_percent_of_the_mean_size": 3.5, "mean_absolute_difference_in_changes_between_members_as_percent_of_their_mean_size": 22.3}, "HSE06 against r²SCAN+rVV10": {"on_each_member's_sign": {"agree": 4, "disagree": 0}, "on_each_pair's_order": {"agree": 6, "disagree": 0}, "mean_difference": -4.0, "mean_absolute_difference_as_percent_of_the_mean_size": 2.4, "mean_absolute_difference_in_changes_between_members_as_percent_of_their_mean_size": 7.0}, "PBEsol against r²SCAN+rVV10": {"on_each_member's_sign": {"agree": 3, "disagree": 0}, "on_each_pair's_order": {"agree": 3, "disagree": 0}, "mean_difference": -22.7, "mean_absolute_difference_as_percent_of_the_mean_size": 11.2, "mean_absolute_difference_in_changes_between_members_as_percent_of_their_mean_size": 15.8}, "LDA against r²SCAN+rVV10": {"on_each_member's_sign": {"agree": 3, "disagree": 0}, "on_each_pair's_order": {"agree": 3, "disagree": 0}, "mean_difference": -15.0, "mean_absolute_difference_as_percent_of_the_mean_size": 7.4, "mean_absolute_difference_in_changes_between_members_as_percent_of_their_mean_size": 14.0}}}]}